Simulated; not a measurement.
{"formula": "Cs2Li2US4", "space_group": "C2/m", "property": "refractive index and optical absorption", "method": {"name": "r²SCAN+rVV10 by independent particles, moved to HSE06's gap, without excitons, local fields, phonons or spin–orbit coupling", "program": "dft", "known_error": "In our test on PbTe, whose gap spin–orbit coupling nearly closes, this method falsely made it a solar cell of 28% efficiency."}, "notes": ["Spin–orbit coupling, which is left out, splits a partly filled f shell, and may change the gap and this spectrum markedly.", "The onsets share the error of HSE06's gap. We have no test on such magnets, and in our tests on four magnetic dioxides of actinides HSE06 missed the measured gap by 0.3 eV on average.", "Coordinates of k are in the reciprocal axes of the conventional cell.", "The remaining notes are on the crystal's structure and ground state.", "A partly filled 5f shell has several states in r²SCAN, and a calculation can end in one that is up to 0.1 eV per atom above the lowest, with another gap and another ranking of the magnetic orders.", "The ground state's moments on uranium are the spins alone, without the orbital moments that spin–orbit coupling brings. The real moments on uranium, and their order, may be quite different, or they may vanish.", "r²SCAN puts the filled 5f levels of uranium too high and the empty ones too low, so the real gap may be much wider than r²SCAN's.", "The ground state's two gaps alone don't show whether spin–orbit coupling has inverted the bands.", "With spin–orbit coupling a gap in r²SCAN+rVV10 is usually too narrow, unless the bands are inverted, so it needn't be nearer the real one than the gap without.", "r²SCAN+rVV10 can choose the wrong magnetic order, or give one to a crystal that really has none."], "caution": "Some of these results are doubtful; see the notes after them.", "values": {"refractive_index_at_long_wavelengths": 2.05, "electronic_permittivity": 4.22, "refractive_index_at_589_nm": 2.14, "refractive_index_at_589_nm_by_polarisation": {"at 3° from c": 2.04, "nearly perpendicular to the bc plane": 2.11, "along b": 2.25}, "birefringence_at_long_wavelengths": 0.142, "birefringence_at_589_nm": 0.213, "abbe_number": null, "onset_of_direct_absorption_at_1_per_μm_eV": 2.81, "onset_above_band_gap_eV": 0.18, "onset_of_direct_absorption_at_10_per_μm_eV": 3.18, "direct_absorption_at_589_nm_per_μm": 0, "efficiency_of_an_ideal_solar_cell_0.5_μm_thick_by_direct_absorption_percent": 6.5}, "structure": {"cell": {"a": 14.991, "b": 4.16, "c": 7.899, "beta": 108.64}, "sites": [["Cs", "4i", 0.1398, 0, 0.5625], ["Li", "4i", 0.3195, 0, 0.0154], ["U", "2a", 0, 0, 0], ["S", "4i", 0.1889, 0, 0.1446], ["S", "4i", 0.4821, 0, 0.2166]], "relaxed_in": "r²SCAN+rVV10", "starting_structure": "a calculated one from the Alexandria database"}, "ground_state": {"method": "r²SCAN+rVV10", "program": "dft", "energy_above_hull_meV_per_atom": 0, "magnetic_order": "ferromagnetic", "kind_of_order_is_decided_in_this_method": false}, "notes_on_the_results": {"notes": ["Spin–orbit coupling takes much of r²SCAN+rVV10's gap, so this spectrum, which lacks it, may be far from the real one.", "Every transition is moved up by 1.90 eV, which makes the least direct gap 2.68 eV, as in HSE06. The band gap in HSE06 is 2.63 eV, and without phonons nothing is absorbed between the two.", "The transition across r²SCAN+rVV10's least direct gap, at the zone-boundary point k = (1, 0, 0), is forbidden or nearly so: its Kane energy 2|p|²/m is under 0.01 eV. The first transition at that point whose mean Kane energy is 1 eV or more lies 2.83 eV higher.", "Some polarisation reaches 1 per μm at 2.79 eV, and at 2.96 eV all of them do, a spread of 0.17 eV. The first polarisation lies along b and the last at 6° from c, 90° apart.", "Up to 10 eV, the mean ε₂, smoothed by 0.1 eV, has peaks of 1.5 at 3.4 eV, 5.3 at 7.6 eV and 5.8 at 9.0 eV.", "The mean index rises by 0.0857 from 656 to 486 nm, for an Abbe number of 13.3, which doesn't count, since the crystal absorbs at or near those wavelengths.", "Sunlight (AM1.5G) offers 4.7 mA/cm² above the band gap of 2.63 eV, of which a film 500 nm thick on a mirror, with no reflection at its front, absorbs 3.1 by direct transitions. With only the radiative loss of a perfect absorber with that gap, a film's efficiency would be 6.5%. That is as uncertain as the absorption near the edge.", "The shift exceeds the gap that it corrects, so the strength of the absorption near the edge is uncertain. Where that absorption is strong, the index is uncertain too, even at long wavelengths. In a magnet one shift for all transitions is crude, and those within an ion's own shell, which colour many such crystals, are missing. With uranium, spin–orbit coupling could lower the edge by anything from almost nothing to about 1.2 eV, and no value from this spectrum is corrected for that. If p, d or f levels of uranium form a band edge, spin–orbit coupling mixes them, which can brighten a weak or forbidden transition, though not one that parity forbids, and can shrink the spread between polarisations. r²SCAN+rVV10 misplaces the f levels of uranium, so the transitions from or to them are unreliable.", "The remaining notes are on the crystal's structure and ground state.", "The magnetic order is undecided, since the lowest states are too close to rank with confidence."]}, "run_times": {"this_property": ["HSE06 single point with band energies, 2 runs (9 atoms, 36 k-points, bands at 6 k-points, spin-polarised): 3.3 to 6.8 min each on 16 vCPUs (Intel Xeon).", "PBEsol+U single point, 2 runs (9 atoms, 12 k-points, spin-polarised): 10 to 47 s each on 4 vCPUs (Intel Xeon).", "PBEsol+U search for the lowest filling of the orbitals (9 atoms, 12 k-points, spin-polarised, light settings): 2.2 min on 4 vCPUs (Intel Xeon).", "r²SCAN+rVV10 single point with independent-particle optics, 2 runs (9 atoms, 240 k-points, spin-polarised): 97 s (1 k-point for the optics, 27 empty bands) and 8.8 min (55 empty bands, k·p interpolation between the k-points) on 16 vCPUs.", "Together these used 5.7 vCPU-hours."]}}